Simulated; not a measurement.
{"material": "amorphous Si₅₉N₃₆C₅ at 2.618 g/cm³", "nominal_atomic_percent": {"C": 5.0, "N": 36.0, "Si": 59.0}, "how_its_cells_were_made": "Learned potentials (NEPs) cooled 6 melts of about 100 atoms (starting temperature 3400 to 4100 K) at 7.4 to 35 K/ps, at the stated density. Of several coolings of each, the amorphous one of lowest energy was annealed by the learned potential PET-MAD. The amorphous ones were 3 from NEP89 and 3 from the NEP fitted to PBEsol. VASP, in r²SCAN+rVV10 without spin, then relaxed each glass's atoms at 0 K. Springs hindered gas molecules from forming while it was hot. The density is an input. So fast a quench leaves far more dangling bonds than a real film has, and the composition may really crystallise or unmix.", "cell": "Number 4 of 6. One cell's values scatter about the glass's.", "atoms_in_the_cell": {"C": 5, "N": 36, "Si": 59}, "structure": {"method": "A learned potential's quench, last relaxed in r²SCAN+rVV10 by our DFT code.", "cubic_cell_side_angstrom": 11.211, "positions_angstrom": {"C": [[6.07, 0.03, 7.42], [2.0, 0.61, 3.75], [2.06, 4.45, 7.69], [4.45, 1.32, 9.95], [5.97, 4.96, 4.33]], "N": [[2.33, 10.36, 10.13], [0.25, 6.97, 7.76], [1.68, 1.85, 9.25], [8.31, 5.19, 2.7], [10.98, 4.54, 6.05], [10.03, 8.95, 7.33], [0.9, 3.49, 3.74], [6.38, 2.45, 5.98], [1.76, 7.41, 2.25], [4.53, 9.94, 2.69], [9.95, 5.05, 0.39], [10.78, 1.2, 2.37], [9.51, 7.21, 9.81], [10.91, 9.36, 10.01], [8.89, 8.31, 4.13], [7.98, 2.66, 8.33], [10.28, 7.62, 1.37], [1.72, 6.1, 4.99], [0.77, 9.93, 1.44], [2.22, 1.06, 0.89], [4.81, 0.44, 4.87], [7.6, 5.14, 9.96], [6.4, 7.48, 3.12], [3.8, 1.84, 7.23], [10.16, 4.67, 8.73], [7.83, 7.26, 0.73], [6.94, 9.64, 4.77], [5.46, 7.27, 10.45], [8.72, 0.48, 6.59], [3.4, 5.21, 3.06], [6.01, 5.32, 1.17], [3.78, 7.75, 4.17], [1.17, 1.95, 6.42], [3.76, 2.92, 4.63], [8.4, 9.62, 0.28], [10.66, 6.02, 3.49]], "Si": [[9.77, 2.97, 8.35], [10.16, 11.04, 9.67], [7.28, 7.91, 4.65], [9.25, 8.14, 0.06], [11.21, 1.93, 9.89], [9.16, 0.85, 3.12], [5.55, 3.59, 0.98], [3.99, 8.58, 5.73], [4.79, 8.2, 2.84], [10.52, 8.08, 8.77], [5.2, 8.22, 8.98], [10.83, 2.8, 6.27], [4.59, 6.82, 7.19], [2.58, 6.67, 3.56], [3.27, 4.99, 9.14], [5.64, 10.35, 5.68], [4.48, 0.57, 8.24], [2.62, 0.86, 10.39], [9.69, 6.02, 1.91], [3.88, 0.15, 3.44], [4.35, 7.88, 0.48], [9.86, 0.93, 5.31], [6.88, 9.98, 8.61], [3.33, 4.1, 1.73], [9.08, 10.35, 7.68], [11.2, 3.79, 0.39], [10.49, 7.69, 4.21], [0.12, 8.14, 6.41], [5.63, 0.95, 0.2], [0.42, 5.03, 4.53], [4.67, 1.93, 5.71], [7.3, 1.43, 7.09], [10.89, 2.95, 2.57], [6.54, 6.02, 5.91], [2.37, 2.51, 3.68], [1.07, 0.32, 2.06], [8.17, 9.82, 3.44], [6.92, 3.75, 9.19], [5.18, 9.97, 1.02], [7.15, 3.81, 5.18], [2.0, 9.59, 6.57], [9.35, 5.5, 10.01], [4.71, 3.25, 9.92], [0.34, 8.42, 2.29], [3.2, 9.8, 8.69], [3.72, 1.7, 1.66], [0.25, 5.23, 7.63], [4.2, 4.6, 4.5], [7.89, 11.02, 10.58], [1.09, 0.41, 5.5], [8.67, 3.57, 3.35], [2.22, 2.52, 7.67], [2.89, 5.46, 6.24], [6.64, 5.74, 2.75], [6.71, 6.25, 11.1], [1.17, 9.37, 10.99], [2.03, 4.93, 11.15], [2.12, 7.22, 0.51], [7.28, 8.87, 1.46]]}}, "density": {"method": "It's an input.", "g_per_cm3": 2.62}, "pressure": {"method": "The static pressure at that density, in r²SCAN+rVV10 by our DFT code.", "known_error": "It was within 1.5 GPa of VASP's in 19 films. It depends on the quench, and isn't a prediction of a deposited film's stress.", "gpa": -5.2}, "thermal_conductivity": {"method": "Calculated by the harmonic theory of Allen and Feldman, in r²SCAN+rVV10 without spin, by our plane-wave PAW DFT code. That relaxed the cell's atoms again at its volume, to 0.003 eV/Å, and found its force constants by perturbation theory, at 500 eV and the k-point (¼, ¼, ¼). They were interpolated to 4×4×4 wavevectors, with the long-ranged forces of the Born charges. A mode's diffusivity sums its couplings to the others by the heat flux, and we gave that sum's delta function a Gaussian's standard deviation of 1.4 meV, which is four spacings of the lower half of the modes. The modes have Bose–Einstein statistics, and the structure is frozen at every temperature. Anharmonicity, the long free paths of sound waves, any electrons' heat and a film's interfaces are left out.", "known_error": "It failed its check, and can read far too low. For 17 films of silicon nitride, silicon and carbon at room temperature, it gave a median 0.7 of the measured value, and 0.4 to 1.0 for eight in ten. It told them apart no better than one constant does. Hydrogenated silicon came out at a third of the measured value, and a bulk diamond-like carbon at under a tenth. Three carbon films read 0.8 to 1.5 at room temperature, and 0.4 to 0.9 at 100 K.", "cautions": ["Some of these results are doubtful; see the notes after them."], "at_300_k_w_per_m_k": 0.987, "along_x_y_and_z_at_300_k_w_per_m_k": [0.996, 1.0, 0.967], "by_temperature_w_per_m_k": {"100 K": 0.447, "150 K": 0.668, "200 K": 0.817, "250 K": 0.918, "300 K": 0.987, "400 K": 1.07, "500 K": 1.12, "600 K": 1.15}, "notes_on_the_results": {"cautions": ["In this cell, halving or doubling the Gaussian changes the value at 100 K by 15%."]}}, "dielectric_response": {"method": "Perturbation theory in r²SCAN+rVV10 by our DFT code, on a shifted 2×2×2 mesh, with the ions' part from the harmonic modes at Γ. One soft mode can dominate that part in a cell.", "known_error": "These weren't checked against measurements, and defect levels in a quenched cell's gap can inflate them. In 16 cells the electronic constant was a median 7% above that of a method in VASP, and the static one 11%.", "electronic_dielectric_constant": 9.67, "static_dielectric_constant": 14.4, "mean_born_charges_e": {"C": -2.62, "N": -3.03, "Si": 2.07}}, "run_times": ["r²SCAN+rVV10 relaxation, perturbation theory with a field and Allen–Feldman sums in our DFT code (100 atoms): 713 s on 16 vCPUs (AMD EPYC)."]}